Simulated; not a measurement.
{"material": "amorphous SiO₂/largely crystalline HfO₂ with an oxide layer of 75% Dy and 25% Ce", "family": "dipole layers between amorphous silica and largely crystalline hafnia", "design": {"dopant": "Ce", "codopant": "Dy", "share": 75}, "added_cations_1e14_per_cm2": {"Ce": 1.81, "Dy": 5.44}, "method": "Learned potentials made this structure. NEP89 quenched the two films, and PET-MAD relaxed them, and then, with every mass set to 25 u, melted the middle of the stack at 5000 K, held it at 3200 K for 4.5 ps, cooled it to 1400 K in 9 ps and then to 100 K, and relaxed it. r²SCAN in our DFT code at 500 eV (PAW, Γ point, dipole correction) then relaxed it for up to 12 steps, towards 0.12 eV/Å. Atoms tagged 0 stayed where the potentials put them, and those tagged 2 moved as one body. The undoped stacks' and crystalline oxides' values were calculated beforehand in our DFT code, with the same PAW files. A threshold shift is the vacuum step of a blank, which is the same stack with a layer of HfO₂, less this stack's. The learned potential is poor for open 4f shells, so it melted Y in place of Dy, and only the DFT relaxation tells the two apart. There Dy is trivalent, with its 4f electrons held in the core, so their levels are left out of the gap.", "check_against_measurements": "This method missed its check: for six elements, differences between mean shifts were 0.32 V off, where 0.25 was allowed and predicting no change gives 0.44. That supports a large change's direction, and not its size. The other quantities are unchecked. No measured shift was compared for Ce. Measured with Dy alone, in other stacks: about −0.25 V from a 1 nm cap, of which an unknown share reached the interface (Van Elshocht et al., Journal of Vacuum Science and Technology B 27, 209, 2009).", "limits": "There is no silicon channel, gate metal or fixed charge, and the layer was put at the interface by hand. The potentials have no explicit long-range electrostatics. PET-MAD's energies favour large dipoles more than r²SCAN's do, so it probably exaggerates differences between layers. The slab's free faces can set its gap. The melt's height is fixed by an assumed volume for each oxide, which the added thickness mostly repeats.", "note": "This is one small glass. Its step scatters from glass to glass by 0.6 to 1.2 V, depending on the layer, so only the mean of many is a prediction. A state's shares are as our DFT code divides it among the atoms, and another division would give other shares.", "caution": "Some of these results are doubtful; see the notes after them.", "zero_of_the_shifts": "The blank only adds HfO₂ to HfO₂, which should shift nothing, yet its vacuum step lies 0.26 ± 0.05 V from that of the stack with no layer, for an unknown cause. So the zero of these shifts is unsure by about that much, and those from the blank were mostly more negative than the measured ones.", "threshold_shift_of_all_cells_V": {"mean": -0.515, "standard_error": 0.065, "cells": 123, "mean_from_the_stack_with_no_layer": -0.246}, "r2SCAN": {"vacuum_step_hafnia_less_silica_eV": -1.592, "slab_gap_eV": 1.773, "highest_filled_state_shares": {"O": 0.93, "Si": 0.01, "Hf": 0.02, "Dy": 0.02, "Ce": 0.03}, "lowest_empty_state_shares": {"O": 0.04, "Si": 0.0, "Hf": 0.0, "Dy": 0.0, "Ce": 0.96}, "threshold_shift_V": -0.335, "largest_force_left_eV_per_angstrom": 0.108, "dopants": {"Ce": {"effective_coordination_number": 5.64, "oxygen_bond_angstrom": 2.262, "share_of_its_oxygens_on_Si": 0.36, "share_of_its_oxygens_on_Hf": 0.55}, "Dy": {"effective_coordination_number": 4.89, "oxygen_bond_angstrom": 2.206, "share_of_its_oxygens_on_Si": 0.48, "share_of_its_oxygens_on_Hf": 0.56}}, "Si_O_Si_bridges": 42, "oxygens_on_one_Si": 12, "O_O_bonds": 0}, "structure_from_the_learned_potentials": {"cell_angstrom": [10.5, 10.5, 29.0], "elements": "O O O O Si O O Si Si Si O O Si O O O O Si Si O O O O O Si Si O Si O O O O O Si Si Si O Si Si Si Si O O O O O O Si O O O O O O O O O O Si Si Si O O Si O O Si O O O Si O O O O O Hf O O Hf O O O O Hf O O O O O O O Hf O Hf O Hf O O Hf O O Hf Hf Hf Hf O Hf Hf O O Hf O O Hf O O O O O O Hf Hf O Hf O O O O O Hf Hf Hf O O Hf O Hf O O Hf O O O O O Dy O O O O Dy Ce O Dy Dy O O O O Ce O Dy O Dy", "tags": "101101000001100010010001011001010111111110001101100101011110111010010001211112222122122111112211122211121112211212122121211121121212222212211222111111111111111111111", "positions_angstrom": [[2.668, 5.834, 10.537], [8.428, 9.501, 7.312], [1.169, 2.753, 9.566], [8.894, 0.011, 10.541], [6.46, 1.243, 5.836], [6.915, 5.97, 13.992], [7.334, 5.438, 5.553], [0.918, 10.482, 6.35], [5.293, 10.36, 8.081], [8.407, 6.592, 6.011], [3.147, 2.494, 5.919], [5.816, 9.796, 12.007], [8.794, 8.925, 10.378], [2.041, 4.934, 5.889], [6.105, 4.55, 7.803], [6.341, 0.931, 7.428], [5.048, 10.398, 9.677], [0.314, 2.493, 8.163], [7.405, 8.448, 8.008], [1.186, 10.386, 10.056], [0.814, 1.424, 7.073], [8.409, 8.034, 5.181], [5.873, 8.886, 7.619], [5.031, 5.561, 9.628], [0.693, 5.272, 6.757], [6.582, 5.185, 12.585], [5.62, 10.338, 17.128], [3.574, 0.929, 5.964], [9.287, 2.164, 8.556], [4.794, 2.952, 9.891], [3.861, 0.274, 7.44], [7.89, 5.515, 11.554], [2.281, 0.068, 5.452], [0.888, 9.119, 9.114], [0.238, 4.413, 13.54], [9.348, 6.231, 11.568], [0.545, 6.135, 17.789], [1.398, 6.395, 9.622], [8.778, 1.608, 10.056], [5.176, 0.57, 15.669], [1.692, 10.44, 11.633], [7.872, 6.982, 7.504], [10.147, 10.115, 5.402], [5.003, 0.852, 5.166], [5.153, 6.027, 12.149], [1.852, 7.954, 9.642], [0.218, 3.897, 7.422], [4.63, 9.481, 10.967], [3.294, 10.124, 11.612], [9.927, 5.966, 5.986], [1.153, 6.205, 7.985], [9.05, 7.886, 11.663], [7.592, 0.254, 5.176], [0.835, 9.545, 12.634], [3.555, 4.084, 7.93], [7.269, 1.973, 10.222], [1.284, 4.556, 14.807], [3.862, 1.398, 16.111], [0.784, 2.679, 11.173], [6.264, 4.364, 6.171], [4.246, 6.315, 10.767], [9.926, 8.491, 9.336], [10.471, 5.997, 10.398], [4.898, 4.13, 8.843], [1.648, 1.54, 11.949], [6.743, 2.852, 5.721], [3.355, 4.049, 6.304], [0.989, 3.975, 12.138], [0.94, 9.397, 7.554], [4.732, 4.597, 5.616], [8.635, 9.6, 5.703], [7.419, 8.503, 9.636], [4.525, 9.644, 22.018], [8.32, 9.669, 18.228], [9.082, 7.922, 16.308], [5.847, 4.466, 19.928], [2.001, 6.119, 16.18], [7.294, 0.898, 23.778], [1.996, 9.642, 21.812], [0.754, 2.644, 23.401], [7.294, 7.9, 23.79], [8.858, 4.479, 16.43], [7.294, 4.393, 23.784], [4.851, 4.398, 23.827], [4.314, 0.999, 18.419], [4.851, 7.892, 23.829], [4.53, 2.646, 22.013], [8.411, 7.942, 20.174], [8.417, 0.896, 20.15], [8.372, 4.362, 20.093], [3.305, 4.414, 16.477], [10.065, 5.935, 13.046], [5.999, 2.645, 23.407], [9.773, 9.644, 22.021], [4.368, 4.416, 18.346], [3.161, 4.418, 20.093], [6.958, 2.671, 19.675], [4.852, 0.897, 23.829], [7.245, 6.153, 21.829], [5.998, 9.644, 23.41], [0.607, 7.836, 19.821], [3.078, 7.918, 20.209], [9.7, 0.893, 18.369], [0.749, 6.145, 23.403], [1.671, 2.699, 19.746], [1.839, 9.596, 19.666], [3.166, 0.907, 20.174], [3.411, 7.895, 22.298], [5.994, 6.146, 23.41], [1.038, 7.354, 15.075], [0.644, 0.963, 19.838], [8.658, 7.896, 22.312], [8.438, 6.21, 18.323], [7.244, 9.646, 21.825], [9.581, 4.378, 18.352], [4.528, 6.147, 22.01], [10.106, 4.398, 23.831], [3.126, 6.248, 18.161], [2.047, 7.898, 23.776], [4.856, 9.916, 14.597], [9.774, 6.148, 22.017], [1.818, 6.218, 19.7], [7.088, 9.642, 19.808], [5.539, 2.722, 18.137], [3.414, 4.396, 22.295], [8.354, 2.596, 18.197], [0.375, 9.656, 18.124], [2.001, 2.647, 21.812], [5.95, 8.005, 19.377], [2.047, 4.392, 23.769], [6.947, 6.164, 19.684], [3.416, 0.895, 22.295], [8.662, 4.397, 22.31], [10.107, 0.896, 23.83], [9.777, 2.648, 22.017], [0.753, 9.642, 23.402], [0.601, 4.446, 19.802], [8.664, 0.896, 22.307], [2.047, 0.893, 23.766], [9.633, 3.338, 13.944], [9.702, 7.948, 18.327], [1.998, 6.151, 21.816], [10.105, 7.893, 23.834], [7.25, 2.651, 21.823], [6.573, 1.294, 15.247], [3.607, 7.3, 15.82], [7.76, 9.761, 16.091], [5.868, 0.776, 19.746], [2.991, 2.596, 18.243], [0.425, 2.705, 17.836], [9.344, 0.836, 16.285], [8.37, 2.603, 15.507], [4.553, 7.959, 17.502], [4.394, 7.926, 10.664], [2.112, 2.747, 16.185], [7.587, 6.228, 16.183], [6.282, 3.626, 12.674], [6.272, 7.995, 15.956], [5.835, 5.836, 17.766], [3.21, 9.759, 18.167], [5.916, 8.258, 13.755], [9.706, 2.343, 11.164], [5.688, 1.914, 11.46], [7.875, 8.962, 14.018], [10.126, 8.267, 13.913]]}, "structure_after_r2SCAN": {"cell_angstrom": [10.5, 10.5, 29.0], "elements": "O O O O Si O O Si Si Si O O Si O O O O Si Si O O O O O Si Si O Si O O O O O Si Si Si O Si Si Si Si O O O O O O Si O O O O O O O O O O Si Si Si O O Si O O Si O O O Si O O O O O Hf O O Hf O O O O Hf O O O O O O O Hf O Hf O Hf O O Hf O O Hf Hf Hf Hf O Hf Hf O O Hf O O Hf O O O O O O Hf Hf O Hf O O O O O Hf Hf Hf O O Hf O Hf O O Hf O O O O O Dy O O O O Dy Ce O Dy Dy O O O O Ce O Dy O Dy", "tags": "101101000001100010010001011001010111111110001101100101011110111010010001211112222122122111112211122211121112211212122121211121121212222212211222111111111111111111111", "positions_angstrom": [[2.638, 5.918, 10.485], [8.428, 9.501, 7.312], [1.216, 2.825, 9.502], [8.746, 0.138, 10.576], [6.46, 1.243, 5.836], [6.857, 6.198, 13.904], [7.334, 5.438, 5.553], [0.918, 10.482, 6.35], [5.293, 10.36, 8.081], [8.407, 6.592, 6.011], [3.147, 2.494, 5.919], [5.76, 9.79, 11.952], [8.725, 9.062, 10.372], [2.041, 4.934, 5.889], [6.105, 4.55, 7.803], [6.341, 0.931, 7.428], [5.07, 10.487, 9.665], [0.314, 2.493, 8.163], [7.405, 8.448, 8.008], [1.19, 10.534, 9.979], [0.814, 1.424, 7.073], [8.409, 8.034, 5.181], [5.873, 8.886, 7.619], [5.019, 5.562, 9.624], [0.693, 5.272, 6.757], [6.514, 5.4, 12.516], [5.84, 10.927, 16.812], [3.574, 0.929, 5.964], [9.287, 2.164, 8.556], [4.791, 2.965, 9.91], [3.861, 0.274, 7.44], [7.826, 5.69, 11.49], [2.281, 0.068, 5.452], [0.851, 9.221, 9.119], [0.361, 4.654, 13.366], [9.293, 6.373, 11.489], [0.77, 6.657, 17.39], [1.351, 6.461, 9.596], [8.792, 1.73, 10.089], [5.313, 1.04, 15.33], [1.71, 10.617, 11.546], [7.872, 6.982, 7.504], [10.147, 10.115, 5.402], [5.003, 0.852, 5.166], [5.087, 6.219, 12.087], [1.751, 8.029, 9.682], [0.218, 3.897, 7.422], [4.596, 9.524, 10.886], [3.243, 10.082, 11.565], [9.927, 5.966, 5.986], [1.153, 6.205, 7.985], [9.048, 8.019, 11.624], [7.592, 0.254, 5.176], [0.726, 9.875, 12.537], [3.555, 4.084, 7.93], [7.339, 2.262, 10.313], [1.457, 4.942, 14.545], [4.065, 1.953, 15.766], [0.879, 2.805, 11.102], [6.264, 4.364, 6.171], [4.21, 6.409, 10.673], [9.867, 8.679, 9.336], [10.395, 6.09, 10.322], [4.898, 4.13, 8.843], [1.836, 1.718, 11.846], [6.743, 2.852, 5.721], [3.355, 4.049, 6.304], [1.086, 4.163, 11.975], [0.94, 9.397, 7.554], [4.732, 4.597, 5.616], [8.635, 9.6, 5.703], [7.39, 8.536, 9.633], [4.721, 10.234, 21.604], [8.507, 10.199, 17.82], [9.319, 8.459, 15.92], [6.035, 5.011, 19.575], [2.281, 6.57, 15.775], [7.49, 1.488, 23.364], [2.192, 10.232, 21.398], [0.95, 3.234, 22.986], [7.489, 8.49, 23.376], [9.059, 5.052, 16.04], [7.489, 4.983, 23.37], [5.046, 4.988, 23.413], [4.519, 1.588, 18.046], [5.046, 8.482, 23.415], [4.725, 3.236, 21.599], [8.612, 8.538, 19.774], [8.607, 1.468, 19.729], [8.566, 4.939, 19.68], [3.553, 4.898, 16.087], [10.062, 6.093, 12.937], [6.194, 3.235, 22.993], [9.968, 10.234, 21.607], [4.566, 4.97, 17.958], [3.35, 5.011, 19.686], [7.155, 3.251, 19.28], [5.048, 1.487, 23.415], [7.441, 6.743, 21.415], [6.193, 10.234, 22.996], [0.804, 8.406, 19.415], [3.286, 8.499, 19.755], [9.86, 1.449, 17.975], [0.944, 6.735, 22.989], [1.846, 3.264, 19.352], [2.02, 10.186, 19.259], [3.352, 1.48, 19.773], [3.606, 8.484, 21.884], [6.189, 6.735, 22.996], [1.33, 7.717, 14.604], [0.826, 1.528, 19.446], [8.854, 8.486, 21.898], [8.654, 6.788, 17.954], [7.439, 10.236, 21.411], [9.798, 4.958, 17.942], [4.723, 6.736, 21.596], [10.302, 4.988, 23.417], [3.32, 6.798, 17.738], [2.243, 8.488, 23.362], [4.846, 10.302, 14.436], [9.97, 6.738, 21.603], [2.001, 6.775, 19.286], [7.27, 10.216, 19.397], [5.751, 3.299, 17.727], [3.609, 4.986, 21.881], [8.53, 3.179, 17.777], [0.567, 10.234, 17.72], [2.196, 3.237, 21.398], [6.138, 8.569, 19.028], [2.243, 4.982, 23.355], [7.14, 6.709, 19.302], [3.611, 1.485, 21.881], [8.857, 4.987, 21.896], [10.303, 1.486, 23.416], [9.972, 3.238, 21.603], [0.948, 10.232, 22.988], [0.788, 5.016, 19.424], [8.86, 1.486, 21.893], [2.243, 1.482, 23.352], [9.859, 3.517, 13.825], [9.892, 8.53, 17.953], [2.193, 6.741, 21.402], [10.3, 8.483, 23.42], [7.445, 3.24, 21.409], [6.689, 1.671, 14.745], [3.959, 7.703, 15.367], [7.896, 10.259, 15.67], [6.062, 1.368, 19.377], [3.188, 3.165, 17.872], [0.616, 3.256, 17.464], [9.4, 1.375, 15.953], [8.382, 3.126, 15.267], [4.698, 8.529, 17.234], [4.364, 8.003, 10.435], [2.289, 3.233, 15.833], [7.76, 6.768, 15.876], [6.252, 3.841, 12.652], [6.417, 8.539, 15.905], [6.043, 6.37, 17.442], [3.389, 10.354, 17.757], [5.719, 8.442, 13.742], [9.825, 2.378, 11.161], [5.742, 2.049, 11.516], [7.77, 9.064, 13.812], [10.141, 8.49, 13.723]]}, "notes_on_the_results": {"known_limit": "Where our DFT code holds a lanthanide's 4f shell in the core, it uses pslibrary's PAW files with an added f projector. That projector was set by agreement with VASP, so a repeat in VASP isn't wholly independent. "}, "run_times": ["melt and quench of 2 cells with the learned potential PET-MAD, 64 runs (165 atoms): 2,135 to 6,013 s each on 4 vCPUs (AMD EPYC, Intel Xeon).", "r²SCAN relaxation in our DFT code, 128 runs (165 atoms): 300 to 4,334 s each on 16 vCPUs (AMD EPYC, Intel Xeon).", "HSE06 single point in our DFT code, 4 runs (165 atoms): 596 to 1,143 s each on 16 vCPUs (AMD EPYC, Intel Xeon)."]}